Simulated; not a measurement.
{"material": "amorphous Si₃₆Ge₈Se₅₆", "nominal_atomic_percent": {"Ge": 8.0, "Se": 56.0, "Si": 36.0}, "how_its_cells_were_made": "A learned potential (a NEP) cooled 6 melts of about 100 atoms (starting temperature 1200 K) at 0.7 K/ps, under 0.3 GPa, and another, PET-MAD, annealed them. VASP, in r²SCAN+rVV10 without spin, then relaxed each glass's atoms and volume at 0 K. The melts were cooled under a load, which was chosen to bring six trial glasses near their measured densities. So fast a quench leaves more disorder than a real glass has, and the composition may really crystallise or unmix.", "cell": "Number 6 of 6. One cell's values scatter about the glass's.", "atoms_in_the_cell": {"Ge": 8, "Se": 56, "Si": 36}, "structure": {"method": "A learned potential's quench, last relaxed in r²SCAN+rVV10 by our DFT code.", "cubic_cell_side_angstrom": 14.368, "positions_angstrom": {"Ge": [[14.09, 9.41, 7.15], [7.78, 5.34, 6.67], [14.09, 11.89, 6.58], [12.42, 13.85, 14.21], [13.36, 1.49, 9.55], [11.67, 12.15, 5.86], [4.96, 8.36, 11.76], [0.87, 13.07, 8.37]], "Se": [[7.45, 7.05, 2.45], [5.59, 12.41, 2.67], [8.42, 13.87, 4.63], [6.83, 0.26, 0.17], [13.83, 2.86, 2.19], [9.09, 7.23, 6.15], [5.01, 2.61, 12.33], [6.45, 4.24, 5.0], [1.78, 7.1, 1.11], [1.9, 4.19, 13.57], [3.33, 11.23, 5.39], [0.65, 2.38, 11.06], [12.13, 9.53, 5.36], [4.86, 12.07, 12.15], [10.59, 6.32, 10.88], [5.02, 6.45, 13.32], [2.81, 9.56, 8.53], [11.14, 2.31, 10.01], [12.78, 1.85, 13.41], [0.94, 7.56, 4.59], [7.83, 10.17, 4.67], [4.79, 12.65, 8.51], [7.12, 10.17, 14.31], [3.69, 9.91, 0.76], [12.58, 6.01, 6.7], [9.01, 2.7, 12.79], [4.8, 7.72, 4.6], [12.53, 8.27, 2.03], [0.78, 4.31, 7.94], [1.46, 14.08, 3.62], [1.49, 13.21, 12.86], [4.31, 5.37, 7.97], [9.49, 10.16, 10.54], [1.75, 6.59, 10.49], [1.77, 9.71, 12.17], [12.14, 13.53, 3.82], [4.79, 0.44, 5.28], [7.09, 5.32, 10.62], [2.39, 3.32, 4.49], [13.63, 7.01, 12.66], [9.57, 3.82, 6.98], [4.24, 2.34, 1.77], [12.87, 9.02, 9.26], [6.97, 4.23, 0.74], [0.56, 10.81, 2.9], [11.47, 12.67, 9.34], [10.03, 8.19, 13.75], [9.29, 12.09, 1.73], [10.52, 5.05, 3.56], [10.1, 1.43, 1.79], [13.16, 2.22, 5.59], [6.86, 8.31, 8.68], [10.21, 13.86, 12.81], [12.66, 10.81, 12.47], [3.52, 1.66, 8.64], [11.14, 4.72, 0.03]], "Si": [[5.0, 4.78, 11.69], [1.27, 12.04, 4.76], [5.87, 2.34, 0.16], [2.56, 1.05, 5.15], [0.12, 3.59, 4.31], [9.39, 8.16, 11.57], [13.52, 13.5, 10.0], [13.61, 12.92, 12.27], [2.75, 11.82, 9.19], [11.42, 6.5, 13.03], [2.64, 11.75, 11.55], [6.43, 8.86, 3.42], [12.41, 6.18, 2.97], [5.68, 10.34, 1.77], [3.68, 13.22, 6.56], [5.07, 10.16, 13.34], [13.81, 5.85, 4.76], [0.06, 2.18, 7.5], [10.08, 13.81, 3.02], [13.73, 9.1, 3.81], [7.13, 7.74, 10.89], [1.89, 0.61, 7.34], [2.06, 3.18, 9.47], [13.1, 4.81, 1.27], [3.34, 5.05, 10.04], [10.57, 5.52, 5.79], [3.25, 5.56, 0.4], [2.87, 8.56, 10.55], [7.72, 12.11, 3.41], [11.78, 10.64, 10.36], [10.96, 1.66, 12.15], [6.38, 6.09, 8.47], [4.9, 4.55, 1.83], [5.82, 5.91, 3.6], [8.99, 0.94, 14.24], [0.33, 5.78, 14.25]]}}, "density": {"method": "The volume that VASP's r²SCAN+rVV10 gave after the learned potential's quench.", "known_error": "It was about 4% under the measured density in 32 chalcogenide glasses and films.", "g_per_cm3": 3.37}, "thermal_conductivity": {"method": "Calculated by the harmonic theory of Allen and Feldman, in r²SCAN+rVV10 without spin, by our plane-wave PAW DFT code. That relaxed the cell's atoms again at its volume, to 0.003 eV/Å, and found its force constants by perturbation theory, at 300 eV and Γ. They were interpolated to 4×4×4 wavevectors. The long-ranged forces of the Born charges are left out in this cell, where the filled and empty levels at that k-point, which may be a defect's, lie within 0.5 eV, and the levels there are smeared by 0.05 eV. A mode's diffusivity sums its couplings to the others by the heat flux, and we gave that sum's delta function a Gaussian's standard deviation of 0.54 meV, which is four spacings of the lower half of the modes. The modes have Bose–Einstein statistics, and the structure is frozen at every temperature. Anharmonicity, the long free paths of sound waves, any electrons' heat and a film's interfaces are left out.", "known_error": "It usually reads low, and it failed its check on changes. For about 35 chalcogenide glasses and films at room temperature, it gave a median of about 0.75 of the measured value, and 0.6 to 1.15 for eight in ten. Most bulk selenides read about 0.7, as did Ge₂Sb₂Te₅, the best-measured film, while one laboratory's films and two Te-rich glasses mostly read high. It followed the changes among bulk Ge–Ga–Se glasses, but among like tellurides it did worse than assuming none. Other temperatures are unchecked, and many such glasses soften or crystallise below 600 K.", "at_300_k_w_per_m_k": 0.158, "along_x_y_and_z_at_300_k_w_per_m_k": [0.165, 0.156, 0.154], "by_temperature_w_per_m_k": {"100 K": 0.135, "150 K": 0.147, "200 K": 0.153, "250 K": 0.156, "300 K": 0.158, "400 K": 0.161, "500 K": 0.162, "600 K": 0.163}}, "run_times": ["r²SCAN+rVV10 relaxation, perturbation theory and Allen–Feldman sums in our DFT code (100 atoms): 634 s on 16 vCPUs (AMD EPYC)."]}